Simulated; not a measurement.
{"formula": "SrUO2(TeO3)2", "space_group": "C2/m", "property": "band gap", "method": {"name": "HSE06, without phonons or spin–orbit coupling, but for the values that name the coupling", "program": "dft", "known_error": ""}, "notes": ["The change that spin–orbit coupling makes to the gap is from HSE06 made self-consistent with it.", "Coordinates of k are in the reciprocal axes of the conventional cell."], "structure": {"cell": {"a": 13.088, "b": 5.752, "c": 5.46, "beta": 110.96}, "sites": [["Sr", "2a", 0, 0, 0], ["U", "2d", 0, 0.5, 0.5], ["Te", "4i", 0.2126, 0, 0.7227], ["O", "4i", 0.1772, 0, 0.3657], ["O", "4i", 0.4299, 0, 0.7342], ["O", "8j", 0.1109, 0.2274, 0.7534]], "relaxed_in": "r²SCAN+rVV10", "starting_structure": "a calculated one from the Alexandria database"}, "values": {"band_gap_eV": 4.14, "gap_type": "indirect, but nearly direct", "valence_top_at": "Γ", "conduction_bottom_at": "zone-boundary point k = (0, 0, 0.5)", "least_direct_gap_eV": 4.15, "least_direct_gap_at": "zone-boundary point k = (0, 0, 0.5)", "band_gap_with_spin_orbit_eV": 3.93, "gap_type_with_spin_orbit": "direct, or nearly so", "least_direct_gap_with_spin_orbit_eV": 3.93}, "ground_state": {"method": "r²SCAN+rVV10", "program": "dft", "energy_above_hull_meV_per_atom": 28, "band_gap_eV": 2.44, "band_gap_with_spin_orbit_eV": 2.25, "magnetic_order": "none"}, "notes_on_the_results": {"notes": ["A uranyl group also absorbs light from about 2.5 eV (Skrodzki et al., 2018, Sci. Rep. 8, 11629), by an excitation within the group, which a band gap leaves out."]}, "run_times": {"this_property": ["HSE06 single point with band energies, 2 runs (12 atoms): 23 s (24 k-points, bands at 1 k-point) and 96 s (48 k-points, bands at 3 k-points) on 16 vCPUs.", "HSE06+SOC single point with band energies (12 atoms, 24 k-points, bands at 1 k-point): 1.7 min on 16 vCPUs (AMD EPYC).", "Together these used 59 vCPU-minutes."]}}